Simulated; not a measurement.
{"formula": "Ag2BiSbSe4", "space_group": "Imma", "property": "point defect", "of": {"defect": "Pb on Bi's site"}, "method": {"name": "HSE06 supercell at one k-point, with the atoms held where r²SCAN left them after a search in PBEsol, and corrected for its size", "program": "VASP 6.6.1, with our DFT code for the band gap and the permittivities, and pydefect 0.10.1 for the correction"}, "notes": ["Charges from +1 to −1 were calculated, in a supercell of 64 atoms whose images lie 11.6 Å apart. There, at one mean-value k-point, away from Γ, VASP relaxed eight defect structures with PBEsol, and then, with r²SCAN, the best at each charge that the defect held. A relaxation stops, often at its first step in the second functional, once it is predicted to gain under 4 meV more in the first or 8 meV in the second, and that gain is counted. One that runs out of steps may have up to 50 meV left. The size correction (after Kumagai and Oba) uses a static permittivity of 80 to over 200 by axis.", "Spin–orbit coupling is left out, and could move a level in the 6p shell of Pb by half an eV or more, though hardly one in its 6s shell.", "Only the nearest neighbours are listed, so longer bonds may be left out.", "A shallow level's depth isn't the hybrid's own, since the model takes its mass and permittivity from the study in r²SCAN.", "The remaining notes are on the crystal's structure and ground state.", "r²SCAN puts Cu's and Ag's filled d levels too high, so such a compound's gap is typically 0.6 to 1.1 eV too narrow, and can close."], "values": {"host_band_gap_eV": 0.66, "stable_charges": [0, -1], "transition_levels": [{"charges": "0/-1", "above_valence_band_eV": 0.0, "below_conduction_band_eV": 0.66, "kind": "shallow acceptor"}]}, "structure": {"cell": {"a": 8.181, "b": 8.224, "c": 11.604}, "sites": [["Ag", "4a", 0, 0, 0], ["Ag", "4c", 0.25, 0.25, 0.25], ["Bi", "4b", 0, 0, 0.5], ["Sb", "4d", 0.25, 0.25, 0.75], ["Se", "8h", 0, 0.0015, 0.246], ["Se", "8i", 0.2419, 0.25, 0.0007]], "relaxed_in": "r²SCAN", "starting_structure": "a calculated one from the Alexandria database"}, "ground_state": {"method": "r²SCAN", "program": "our DFT code", "energy_above_hull_meV_per_atom": 18, "magnetic_order": "none"}, "notes_on_the_results": {"notes": ["VASP then ran HSE06 on three of the defect's structures and on the perfect cell, with the atoms held. Those are the states that were stable in r²SCAN or might become so, and the hybrid hasn't tested any other charge. The valence-band top is the perfect cell's highest level, moved by r²SCAN's step from its k-point to the true top, and the gap of 0.7 eV is HSE06's by our DFT code. These values leave out spin–orbit coupling, which narrows the ground state's gap by 0.08 eV.", "As the Fermi level rises through the gap, the defect's charge goes from 0 to −1. (0/−1) is shallow: no deeper state of its hole was found, and a hydrogen-like model with a calculated band mass of 0.31 free-electron masses binds it by under 0.01 eV. No positive state was found to be stable in the gap (though the crossing (+1/−1) lies only 0.06 eV inside the valence band).", "Counting from the valence-band top, the study from r²SCAN's energies, in the same gap, has (0/−1) shallow, under 0.01 eV from the valence-band top by a hydrogen-like model.", "At a charge of −1, it has 6 Se at 3.02 Å, where Bi had 6 Se at 2.95 Å."], "on_the_method": {"known_error": "Only two deep acceptors' levels were checked, which were 0.06 and 0.13 eV deeper than measured."}}, "run_times": {"this_property": ["Our DFT code, HSE06 single point with band energies (16 atoms, 48 k-points, bands at 9 k-points): 6.2 min on 16 vCPUs (Intel Xeon).", "Our DFT code, HSE06 single point (16 atoms, 48 k-points): 3.6 min on 16 vCPUs (Intel Xeon).", "Our DFT code, r²SCAN single point with band energies (16 atoms, 48 k-points, bands at 4 k-points): 32 s on 4 vCPUs (Intel Xeon).", "Our DFT code, r²SCAN DFPT Γ-point phonons, permittivity and Born charges with their ground state (16 atoms, 72 k-points, 7×7×7 k-mesh for the density and further k-points of its own for the field's response): 9.0 min on 16 vCPUs (Intel Xeon).", "Our DFT code, r²SCAN DFPT Γ-point phonons with their ground state (16 atoms, 6×6×6 k-mesh): 6.0 min on 16 vCPUs (Intel Xeon).", "pydefect, finite-size charge corrections, 10 runs: 2 to 4 s each on 4 vCPUs (AMD EPYC), summing to 29 s.", "Its runs, timed or not, include those on the perfect crystal, and the semilocal search for the defect's structures."]}}